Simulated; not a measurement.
{"series": "Ions by the loss of OCH2CF3 from MCl2(OCH2CF3), in the gas", "what_changes": "the central atom, M", "about": "These values are gathered from the members' own records, and the series may have further members that aren't given here. A pair of members is compared in the methods that have both. The methods disagree on it if two put it in opposite orders, each by more than any stated margin, and it's otherwise too close to tell if one is within that margin. Signs are counted likewise. A percentage is null where the mean size is within the margin. Agreement between methods doesn't show that they're right.", "quantities": [{"quantity": "the threshold at 0 K of dissociative attachment, with the electron on what is lost, in eV", "methods_and_checks": ["A threshold is the least energy that an electron has to bring for the parts at rest, with no barrier or resonance calculated, and a negative one means that the step gives out energy. Single points in PySCF, in a triple-zeta basis with diffuse functions (quadruple zeta for CCSD(T)), on ωB97X-D3(BJ) structures, with a shared spin–orbit shift and, unless the value is vertical, zero-point energy. A member may never have been made. Each ion has the lowest form that any start reached. Other isomers weren't searched for, and may lie lower. Thresholds of attachment aren't checked against measurements."], "members": [{"member": "e⁻ + AlCl2(OCH2CF3) → AlCl2 + OCH2CF3⁻", "ωB97M-V": 2.63, "PBE0-D3(BJ)": 2.4, "r²SCAN-D4": 2.42, "B2GP-PLYP-D3(BJ)": 2.55, "CCSD(T)": 2.62}, {"member": "e⁻ + GaCl2(OCH2CF3) → GaCl2 + OCH2CF3⁻", "ωB97M-V": 1.29, "PBE0-D3(BJ)": 1.21, "r²SCAN-D4": 1.2, "B2GP-PLYP-D3(BJ)": 1.37}, {"member": "e⁻ + InCl2(OCH2CF3) → InCl2 + OCH2CF3⁻", "ωB97M-V": 0.68, "PBE0-D3(BJ)": 0.56, "r²SCAN-D4": 0.55, "B2GP-PLYP-D3(BJ)": 0.66}], "agreement": {"margin": 0.05, "all methods": {"on_each_member's_sign": {"agree": 3, "disagree": 0}, "on_each_pair's_order": {"agree": 3, "disagree": 0}}, "PBE0-D3(BJ) against ωB97M-V": {"on_each_member's_sign": {"agree": 3, "disagree": 0}, "on_each_pair's_order": {"agree": 3, "disagree": 0}, "mean_difference": -0.143, "mean_absolute_difference_as_percent_of_the_mean_size": 9.3, "mean_absolute_difference_in_changes_between_members_as_percent_of_their_mean_size": 7.7}, "r²SCAN-D4 against ωB97M-V": {"on_each_member's_sign": {"agree": 3, "disagree": 0}, "on_each_pair's_order": {"agree": 3, "disagree": 0}, "mean_difference": -0.143, "mean_absolute_difference_as_percent_of_the_mean_size": 9.3, "mean_absolute_difference_in_changes_between_members_as_percent_of_their_mean_size": 6.2}, "B2GP-PLYP-D3(BJ) against ωB97M-V": {"on_each_member's_sign": {"agree": 3, "disagree": 0}, "on_each_pair's_order": {"agree": 3, "disagree": 0}, "mean_difference": -0.00667, "mean_absolute_difference_as_percent_of_the_mean_size": 3.9, "mean_absolute_difference_in_changes_between_members_as_percent_of_their_mean_size": 8.2}}}, {"quantity": "the threshold at 0 K of dissociative ionisation, in eV", "methods_and_checks": ["A threshold is the least energy that an electron has to bring for the parts at rest, with no barrier or resonance calculated, and a negative one means that the step gives out energy. Single points in PySCF, in a triple-zeta basis with diffuse functions (quadruple zeta for CCSD(T)), on ωB97X-D3(BJ) structures, with a shared spin–orbit shift and, unless the value is vertical, zero-point energy. A member may never have been made. Each ion has the lowest form that any start reached. Other isomers weren't searched for, and may lie lower. The check that follows covers only the members that are marked as within it. On 16 measured thresholds of dissociative ionisation (of halomethanes, three hydrides and three carbonyls), ωB97M-V is off by a mean of 0.25 eV (2.1%), which passes the limit of 3% that was set beforehand, as do its trends."], "members": [{"member": "e⁻ + AlCl2(OCH2CF3) → AlCl2⁺ + OCH2CF3 + 2 e⁻", "ωB97M-V": 12.82, "PBE0-D3(BJ)": 12.67, "r²SCAN-D4": 12.74, "B2GP-PLYP-D3(BJ)": 12.86, "CCSD(T)": 12.97}, {"member": "e⁻ + GaCl2(OCH2CF3) → GaCl2⁺ + OCH2CF3 + 2 e⁻", "ωB97M-V": 11.87, "PBE0-D3(BJ)": 11.72, "r²SCAN-D4": 11.84, "B2GP-PLYP-D3(BJ)": 11.97}, {"member": "e⁻ + InCl2(OCH2CF3) → InCl2⁺ + OCH2CF3 + 2 e⁻", "ωB97M-V": 11.23, "PBE0-D3(BJ)": 11.03, "r²SCAN-D4": 11.16, "B2GP-PLYP-D3(BJ)": 11.29}], "agreement": {"margin": 0.05, "all methods": {"on_each_member's_sign": {"agree": 3, "disagree": 0}, "on_each_pair's_order": {"agree": 3, "disagree": 0}}, "PBE0-D3(BJ) against ωB97M-V": {"on_each_member's_sign": {"agree": 3, "disagree": 0}, "on_each_pair's_order": {"agree": 3, "disagree": 0}, "mean_difference": -0.167, "mean_absolute_difference_as_percent_of_the_mean_size": 1.4, "mean_absolute_difference_in_changes_between_members_as_percent_of_their_mean_size": 3.1}, "r²SCAN-D4 against ωB97M-V": {"on_each_member's_sign": {"agree": 3, "disagree": 0}, "on_each_pair's_order": {"agree": 3, "disagree": 0}, "mean_difference": -0.06, "mean_absolute_difference_as_percent_of_the_mean_size": 0.5, "mean_absolute_difference_in_changes_between_members_as_percent_of_their_mean_size": 3.1}, "B2GP-PLYP-D3(BJ) against ωB97M-V": {"on_each_member's_sign": {"agree": 3, "disagree": 0}, "on_each_pair's_order": {"agree": 3, "disagree": 0}, "mean_difference": 0.0667, "mean_absolute_difference_as_percent_of_the_mean_size": 0.6, "mean_absolute_difference_in_changes_between_members_as_percent_of_their_mean_size": 3.8}}}, {"quantity": "the threshold at 0 K of dissociative attachment, with the electron on what remains, in eV", "methods_and_checks": ["A threshold is the least energy that an electron has to bring for the parts at rest, with no barrier or resonance calculated, and a negative one means that the step gives out energy. Single points in PySCF, in a triple-zeta basis with diffuse functions (quadruple zeta for CCSD(T)), on ωB97X-D3(BJ) structures, with a shared spin–orbit shift and, unless the value is vertical, zero-point energy. A member may never have been made. Each ion has the lowest form that any start reached. Other isomers weren't searched for, and may lie lower. Thresholds of attachment aren't checked against measurements."], "members": [{"member": "e⁻ + AlCl2(OCH2CF3) → AlCl2⁻ + OCH2CF3", "ωB97M-V": 2.66, "PBE0-D3(BJ)": 2.51, "r²SCAN-D4": 2.7, "B2GP-PLYP-D3(BJ)": 2.8, "CCSD(T)": 2.8}, {"member": "e⁻ + GaCl2(OCH2CF3) → GaCl2⁻ + OCH2CF3", "ωB97M-V": 0.63, "PBE0-D3(BJ)": 0.57, "r²SCAN-D4": 0.62, "B2GP-PLYP-D3(BJ)": 0.83}, {"member": "e⁻ + InCl2(OCH2CF3) → InCl2⁻ + OCH2CF3", "ωB97M-V": -0.17, "PBE0-D3(BJ)": -0.32, "r²SCAN-D4": -0.28, "B2GP-PLYP-D3(BJ)": -0.19}], "agreement": {"margin": 0.05, "all methods": {"on_each_member's_sign": {"agree": 3, "disagree": 0}, "on_each_pair's_order": {"agree": 3, "disagree": 0}}, "PBE0-D3(BJ) against ωB97M-V": {"on_each_member's_sign": {"agree": 3, "disagree": 0}, "on_each_pair's_order": {"agree": 3, "disagree": 0}, "mean_difference": -0.12, "mean_absolute_difference_as_percent_of_the_mean_size": 10.4, "mean_absolute_difference_in_changes_between_members_as_percent_of_their_mean_size": 3.2}, "r²SCAN-D4 against ωB97M-V": {"on_each_member's_sign": {"agree": 3, "disagree": 0}, "on_each_pair's_order": {"agree": 3, "disagree": 0}, "mean_difference": -0.0267, "mean_absolute_difference_as_percent_of_the_mean_size": 4.6, "mean_absolute_difference_in_changes_between_members_as_percent_of_their_mean_size": 5.3}, "B2GP-PLYP-D3(BJ) against ωB97M-V": {"on_each_member's_sign": {"agree": 3, "disagree": 0}, "on_each_pair's_order": {"agree": 3, "disagree": 0}, "mean_difference": 0.107, "mean_absolute_difference_as_percent_of_the_mean_size": 10.4, "mean_absolute_difference_in_changes_between_members_as_percent_of_their_mean_size": 7.8}}}]}